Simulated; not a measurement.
{"formula": "AgRhF6", "space_group": "Fm-3m", "property": "refractive index and optical absorption", "method": {"name": "r²SCAN by independent particles, moved to HSE06's gap, without excitons, local fields, phonons or spin–orbit coupling", "program": "dft", "known_error": "Our tests don't cover a spectrum that fails its checks."}, "notes": ["The remaining notes are on the crystal's structure and ground state.", "r²SCAN can choose the wrong magnetic order, or give one to a crystal that really has none."], "caution": "Some of these results are doubtful; see the notes after them.", "structure": {"cell": {"a": 8.369}, "sites": [["Ag", "4a", 0, 0, 0], ["Rh", "4b", 0.5, 0.5, 0.5], ["F", "24e", 0.2746, 0, 0]], "relaxed_in": "r²SCAN", "starting_structure": "a calculated one from the Open Quantum Materials Database"}, "values": {"refractive_index_at_589_nm": null, "onset_of_direct_absorption_at_1_per_μm_eV": null}, "ground_state": {"method": "r²SCAN", "program": "dft", "energy_above_hull_meV_per_atom": 63, "magnetic_order": "ferromagnetic", "kind_of_order_is_decided_in_this_method": false}, "notes_on_the_results": {"notes": ["The unshifted direct gap is under 0.15 eV. The dipoles grow as one over that gap, and a shift doesn't shrink them, so the absorption near the edge can be far too high. So none of the figures in these notes is given as a value.", "Optical spectrum by independent particles, in the DFT code with r²SCAN, without excitons, local fields, phonons or spin–orbit coupling. Every transition is moved up by 0.76 eV, which makes the least direct gap 0.82 eV, as in HSE06. The band gap in HSE06 is 0.77 eV, and without phonons nothing is absorbed between the two.", "The transition across r²SCAN's least direct gap, at L, is weak: its Kane energy 2|p|²/m is 0.02 eV, as a mean over polarisations. Both ends of the gap are degenerate there, and the Kane energy is for one state at one end, summed over those at the other. If their numbers differ, that one state is at the end with fewer. The first one at that point whose mean Kane energy is 1 eV or more lies 2.28 eV higher. But absorption is strong just above that gap, from transitions at other k-points, so this one doesn't describe the edge, which is given no Kane energy.", "Averaged over polarisations, absorption reaches 1 per μm (10⁴ cm⁻¹) at 0.82 eV, which is 0.05 eV above the band gap of 0.77 eV, and 10 per μm at 0.89 eV. At 589 nm (2.10 eV) it is 12 per μm.", "Up to 8 eV, the mean ε₂, smoothed by 0.1 eV, has peaks of 4.6 at 1.0 eV, 8.4 at 1.8 eV and 8.5 at 3.6 eV.", "With the ions held, the mean permittivity is 6.17 in the static limit, for a long-wave index of 2.48 and a birefringence of 0.022. At 589 nm the mean refractive index is 1.18, with a birefringence of 0.047. That photon's energy lies above the direct gap, so the index there is the real part of a complex one, and can change fast with the wavelength. The mean index rises by 0.5775 from 656 to 486 nm, for an Abbe number of 0.3, which doesn't count, since the crystal absorbs at or near those wavelengths.", "Sunlight (AM1.5G) offers 56.2 mA/cm² above the band gap of 0.77 eV, of which a film 500 nm thick on a mirror, with no reflection at its front, absorbs 41.3 by direct transitions. With only the radiative loss of a perfect absorber with that gap, the film's efficiency would be 18.4%.", "The shift exceeds the gap that it corrects, so the strength of the absorption near the edge is uncertain. In a magnet one shift for all transitions is crude, and those within an ion's own shell, which colour many such crystals, are missing. Its magnetic order, with its orbitals, has less symmetry than the given structure, and so adds to any difference between polarisations. Domains, or warmth, would average that part out.", "The order of its spins splits polarisations that the given structure makes alike, so the spread of the onsets is unsure, and the birefringence may owe something to that order.", "The remaining notes are on the crystal's structure and ground state.", "The crystal lies 63 meV per atom above another structure of this formula, one from Alexandria in space group R-3.", "The magnetic order is undecided, since the lowest states are too close to rank with confidence.", "A distortion to a lower symmetry strains the crystal by up to 1.5%, which is averaged out in the structure that is given.", "Without a U, the gap in r²SCAN of a compound with moments on an open d shell can be several times too narrow.", "The ground state leaves out spin–orbit coupling, which is strong on Rh, and can change or remove the moments, and with them the order and any gap."]}, "run_times": {"this_property": ["HSE06 single point with band energies, 3 runs (8 atoms, 4×4×4 k-mesh, spin-polarised): from 27 s (bands at 5 k-points) to 34 s (bands at 4 k-points) on 16 vCPUs (AMD EPYC), summing to 89 s.", "PBEsol+U single point, 2 runs (8 atoms, 16 k-points, spin-polarised): 5 to 6 s each on 4 vCPUs (AMD EPYC).", "PBEsol+U search for the lowest filling of the orbitals (8 atoms, 16 k-points, spin-polarised, light settings): 22 s on 4 vCPUs (AMD EPYC).", "r²SCAN single point with independent-particle optics (8 atoms, 7×7×7 k-mesh, 75 bands, k·p interpolation between the k-points, spin-polarised): 67 s on 4 vCPUs (AMD EPYC).", "r²SCAN single point with independent-particle optics (8 atoms, 7×7×7 k-mesh, 1 k-point for the optics, 16 empty bands, spin-polarised): 38 s on 4 vCPUs (AMD EPYC).", "Together these used 33 vCPU-minutes."]}}